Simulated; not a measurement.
{"formula": "BaFeAl4", "space_group": "Pmma", "property": "Bader charges", "method": {"name": "r²SCAN, with Bader's analysis of the density", "program": "our DFT code", "known_error": "In our tests on over 100 crystals, our DFT code's and VASP's mean charges of an element differed by 0.01 e in the median, and by about 0.3 e at most, in perchlorates, where our DFT code's match a calculation with all the electrons."}, "notes": ["Sites are numbered by element in the order of the structure's list, and are given only where an element's atoms differ by 0.05 e or more.", "A Bader charge is not an oxidation state: in a salt it's usually smaller, and in an alloy it also counts how the atoms share the space.", "Our own script averages the atoms' charges, and gives any maximum of the density on a bond between two like atoms of a non-metal or metalloid to those atoms.", "Electrons between the atoms, as in an electride, count as an atom's unless the density has a maximum there.", "The remaining notes are on the crystal's structure and ground state.", "r²SCAN puts the magnetic metals Cr, Fe and Co too low in energy beside many of their compounds, so one that has been made can seem unstable, most of all where that element is among its competing phases.", "r²SCAN can give a metal moments that are too large, or that the real one lacks, and can choose the wrong order."], "values": {"mean_charges_e": {"Ba": 1.12, "Fe": -3.61, "Al": 0.62}, "charges_of_unlike_sites_e": {"Al1": 1.3, "Al2": 0.42, "Al3": 0.39}, "mean_basin_volumes_Å3": {"Ba": 28.5, "Fe": 31.0, "Al": 16.8}}, "structure": {"cell": {"a": 7.934, "b": 4.026, "c": 7.947}, "sites": [["Ba", "2e", 0.25, 0, 0.4032], ["Fe", "2e", 0.25, 0, 0.8413], ["Al", "2a", 0, 0, 0], ["Al", "2f", 0.25, 0.5, 0.0531], ["Al", "4j", 0.0742, 0.5, 0.7584]], "relaxed_in": "r²SCAN", "starting_structure": "a calculated one from the Alexandria database"}, "ground_state": {"method": "r²SCAN", "program": "our DFT code", "energy_above_hull_meV_per_atom": 59, "magnetic_order": "antiferromagnetic"}, "run_times": {"this_property": ["Our DFT code, r²SCAN single point with Bader charges (24 atoms, 200 k-points, spin-polarised): 44 s on 16 vCPUs (AMD EPYC)."]}}